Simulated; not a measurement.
{"formula": "YSc6Hf2", "space_group": "P-6m2", "property": "plasma frequency and Fermi velocity", "method": {"name": "r²SCAN", "program": "The DFT code and BoltzTraP2 26.3.1", "known_error": "In our tests on 28 metals, its plasma frequencies missed the measured ones by 13% in the median and were mostly too high, most of all in the magnets Fe and FeSn, at 1.7 and 2.6 times the measured."}, "notes": ["BoltzTraP2 interpolated the bands from 305 irreducible k-points. The sums over the Fermi surface are at 300 K, without spin–orbit coupling. The plasma frequency is Drude's, unscreened. All electrons are taken to have one mean free path λ, which isn't calculated. Correlations that make electrons heavier are left out.", "These are the figures of the magnetic order that is given, and can change much with that order.", "The remaining notes are on the crystal's structure and ground state.", "r²SCAN can give a metal moments that are too large, or that the real one lacks, and can choose the wrong order."], "caution": "The crystal's structure or ground state is in some doubt; see the notes after the results.", "values": {"plasma_frequency_eV": 2.34, "rms_fermi_velocity_1e5_m_per_s": 2.74, "resistivity_times_mean_free_path_1e-16_ohm_m2": 25.8, "lowest_plasma_frequency_eV": 0.48, "highest_plasma_frequency_eV": 2.84, "resistivity_times_mean_free_path_along_best_axis_1e-16_ohm_m2": 17.5, "resistivity_times_mean_free_path_along_worst_axis_1e-16_ohm_m2": 524, "spin_polarisation_of_current_percent": 9}, "structure": {"cell": {"a": 3.3, "c": 24.05}, "sites": [["Y", "1a", 0, 0, 0], ["Sc", "2g", 0, 0, 0.2298], ["Sc", "2g", 0, 0, 0.436], ["Sc", "2h", "1/3", "2/3", 0.119], ["Hf", "2h", "1/3", "2/3", 0.3336]], "relaxed_in": "r²SCAN", "starting_structure": "a calculated one from the Alexandria database"}, "ground_state": {"method": "r²SCAN", "program": "dft", "energy_above_hull_meV_per_atom": 66, "magnetic_order": "ferrimagnetic", "kind_of_order_is_decided_in_this_method": false}, "notes_on_the_results": {"notes": ["The plasma frequency is 2.84 eV in the ab plane and 0.48 along c, with a root mean square of 2.34.", "The resistivity times λ is 17.5 × 10⁻¹⁶ Ω m² in the ab plane and 524 along c, with a harmonic mean of 25.8.", "The mean plasma frequency is 1.72 eV for the majority spin and 1.57 eV for the minority spin, which add in squares. In these sums the two spins have 0.37 and 0.33 states per eV and atom, with root-mean-square velocities of 2.77 and 2.70 × 10⁵ m/s. With one relaxation time, the current's spin polarisation is 9%, in favour of the majority spin.", "The remaining notes are on the crystal's structure and ground state.", "The magnetic order is undecided, since the lowest states are too close to rank with confidence."]}, "run_times": {"this_property": ["r²SCAN single point with band energies, 5 runs (9 atoms, 450 k-points, spin-polarised): from 38 s (bands at 48 k-points) to 73 s (bands at 320 k-points) on 16 vCPUs (AMD EPYC), summing to 4.6 min.", "BoltzTraP2, band interpolation and Boltzmann transport, 3 runs (9 atoms, 23 bands): from 6 s (48 irreducible k-points) to 9 s (305 irreducible k-points) on 4 vCPUs (AMD EPYC), summing to 22 s.", "Together these used 76 vCPU-minutes."]}}